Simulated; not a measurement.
{"formula": "Cs2Zn3S4", "space_group": "Ibam", "property": "relaxed structure and formation energy", "method": {"name": "r²SCAN+rVV10", "program": "dft", "known_error": "On compounds with a large volume per atom in our tests, it missed measured formation enthalpies by 0.06 eV per atom and volumes by 1.7% on average. Its competing phases and elements may have used any of our builds. Put on one zero, their energies agreed within 0.13 meV per atom in nine of ten, but about one magnetic run in fifty ended in another state."}, "notes": ["A learned potential took the relaxation's first steps, and DFT finished it. No distortion of lower symmetry was looked for, except any that an order of spins or orbitals brings, so the crystal may be unstable against one.", "The hull is built from a list of measured and predicted phases of these elements, in the same method. Most of those were relaxed by a learned potential and then loosely by DFT, which in a few left the potential's cell as it was.", "A label such as Zn1 counts that element's sites, in the structure's order.", "The formation energy is relative to bcc Cs, hcp Zn and orthorhombic S₈.", "Our list of phases has no other structure of this formula, so none was compared.", "The gap in r²SCAN+rVV10 is typically 20 to 30% too narrow, by our tests."], "values": {"formation_energy_eV_per_atom": -1.189, "energy_above_hull_meV_per_atom": 0, "cohesive_energy_eV_per_atom": 3.29, "band_gap_eV": 3.49, "gap_is_direct": true, "least_direct_gap_eV": 3.49, "density_g_per_cm3": 4.34, "volume_Å3_per_atom": 25.07, "magnetic_order": "none", "dimensions_of_bonding": 3, "is_polar": false, "nearest_neighbours_Å": {"Zn–S": 2.32, "Cs–S": 3.52}, "neighbours": {"Cs": "8 S at 3.52 to 3.67 Å [CsS₈ cube]", "Zn1": "4 S at 2.36 Å [ZnS₄ tetrahedron, angles 101 to 114°]", "Zn2": "4 S (2 at 2.32 and 2 at 2.42 Å) [ZnS₄ tetrahedron, angles 98 to 126°]", "S": "3 Zn (1 at 2.32, 1 at 2.36 and 1 at 2.42 Å) and 4 Cs at 3.52 to 3.67 Å"}, "shortest_distances_of_other_pairs_Å": {"Zn–Zn": 2.94, "Cs–Cs": 3.83, "Cs–Zn": 3.9}, "lowest_mixture_of_other_formulas": [{"formula": "Cs2ZnS2", "space_group": "Ibam", "share_of_atoms": 0.556, "formation_energy_eV_per_atom": -1.29, "structure_is_by_analogy": true}, {"formula": "ZnS", "space_group": "F-43m", "share_of_atoms": 0.444, "formation_energy_eV_per_atom": -0.973, "structure_is_from": "the Materials Project"}], "energy_above_that_mixture_meV_per_atom": -40}, "measured": ["Measured: density 4.22 g/cm³ (Cs2Mn3S4 type, directly measured density)."], "structure": {"cell": {"a": 5.785, "b": 11.265, "c": 13.848}, "sites": [["Cs", "8j", 0.2337, 0.3796, 0], ["Zn", "4a", 0, 0, 0.25], ["Zn", "8g", 0, 0.2743, 0.25], ["S", "16k", 0.2213, 0.1329, 0.1561]], "relaxed_in": "r²SCAN+rVV10", "before_relaxation": {"source": "a calculated one from the Materials Project", "space_group": "Ibam", "cell": {"a": 5.828, "b": 11.371, "c": 13.971}, "sites": [["Cs", "8j", 0.234, 0.3794, 0], ["Zn", "4a", 0, 0, 0.25], ["Zn", "8g", 0, 0.2739, 0.25], ["S", "16k", 0.2207, 0.1333, 0.1573]]}}, "notes_on_the_results": {"notes": ["Through its 4 S, Zn1 shares edges with 2 Zn, and corners with 4 Zn (Zn–S–Zn 111°). Through its 4 S, Zn2 shares edges with 3 Zn, and corners with 2 Zn (Zn–S–Zn 111°). That count leaves out Cs.", "The relaxed crystal is itself among the listed phases, one from the Materials Project, and the Materials Project or the COD lists a sample in its space group.", "No moments survive from a start with parallel spins.", "The band gap is direct, at Γ."]}, "run_times": {"relaxation_and_ground_state": ["r²SCAN+rVV10 single point (18 atoms, 24 k-points, spin-polarised): 18 s on 4 vCPUs (AMD EPYC).", "r²SCAN+rVV10 single point (18 atoms, 128 k-points): 14 s on 16 vCPUs (AMD EPYC).", "r²SCAN+rVV10 relaxation (18 atoms, 24 k-points, 5 steps): 9 s on 16 vCPUs (AMD EPYC).", "r²SCAN+rVV10 single point with band energies, 2 runs (18 atoms, 24 k-points): 7 s (bands at 16 k-points) and 16 s (bands at 58 k-points) on 16 vCPUs (AMD EPYC).", "Together these used 13 vCPU-minutes."]}}